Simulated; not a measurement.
{"material": "amorphous Al₄₁B₃₂Si₂₀Zn₇ oxide", "nominal_atomic_percent": {"Al": 15.98, "B": 12.48, "O": 61.01, "Si": 7.8, "Zn": 2.73}, "how_its_cells_were_made": "The learned potential PET-MAD-S 1.6 cooled 6 melts of about 100 atoms (starting temperature 3700 to 4300 K) at 100 to 120 K/ps, with its pressure corrected to DFT's, to 45% of their starting temperature, and then to 300 K in a few ps. VASP, in r²SCAN+rVV10 without spin, then relaxed each glass's atoms and volume at 0 K. Springs kept the hot anions from pairing. So fast a quench leaves more disorder than a real glass has, and the composition may really crystallise or unmix.", "cell": "Number 2 of 6. One cell's values scatter about the glass's.", "atoms_in_the_cell": {"Al": 16, "B": 12, "O": 61, "Si": 8, "Zn": 3}, "structure": {"method": "A learned potential's quench, last relaxed in r²SCAN+rVV10 by our DFT code.", "cubic_cell_side_angstrom": 10.561, "positions_angstrom": {"Al": [[1.77, 8.15, 8.26], [2.79, 3.28, 4.28], [10.47, 6.32, 3.89], [6.19, 9.92, 2.02], [4.93, 8.57, 9.07], [1.64, 1.8, 1.65], [5.94, 6.85, 2.91], [8.01, 2.92, 9.12], [8.66, 0.25, 5.69], [3.29, 3.03, 9.99], [3.83, 8.02, 6.33], [4.99, 5.76, 10.2], [5.91, 10.4, 7.08], [0.3, 10.35, 7.56], [6.38, 7.19, 6.01], [2.98, 7.92, 3.57]], "B": [[4.49, 5.66, 4.6], [4.06, 8.23, 1.19], [7.15, 4.36, 0.99], [0.83, 10.24, 10.26], [9.42, 9.84, 1.11], [6.59, 0.4, 9.76], [6.58, 2.26, 5.73], [10.36, 0.53, 3.25], [1.3, 6.83, 5.61], [7.99, 5.5, 7.79], [4.59, 1.53, 3.2], [7.46, 8.86, 4.34]], "O": [[6.97, 0.93, 6.03], [5.93, 5.17, 3.91], [10.09, 9.82, 10.47], [1.73, 2.62, 9.4], [4.24, 6.67, 3.54], [5.64, 8.71, 6.58], [8.19, 4.3, 10.54], [9.72, 0.66, 4.42], [5.57, 2.87, 6.38], [10.55, 6.4, 5.69], [3.88, 6.79, 0.71], [9.28, 0.32, 7.27], [3.63, 4.66, 4.78], [7.73, 6.34, 6.69], [1.56, 0.28, 0.64], [7.29, 6.54, 1.84], [3.5, 8.57, 7.99], [5.91, 4.63, 0.55], [0.33, 3.19, 7.37], [1.75, 7.07, 9.63], [4.42, 0.67, 7.06], [0.28, 8.59, 7.32], [5.56, 6.95, 9.11], [6.96, 1.56, 9.18], [5.32, 2.67, 2.97], [1.17, 0.77, 3.16], [8.43, 8.86, 1.22], [9.46, 7.46, 3.13], [2.95, 8.58, 2.0], [8.26, 9.05, 5.47], [3.38, 4.87, 10.0], [8.67, 6.23, 8.76], [9.58, 6.52, 0.64], [10.46, 4.81, 3.13], [7.23, 2.89, 4.7], [2.24, 3.45, 2.64], [4.53, 2.71, 8.84], [9.58, 2.29, 9.37], [0.37, 2.97, 1.22], [4.18, 9.09, 0.03], [1.37, 0.76, 6.48], [7.72, 4.19, 7.91], [2.19, 7.08, 6.58], [7.48, 3.87, 2.21], [6.12, 9.96, 8.82], [0.06, 4.71, 9.53], [3.61, 1.66, 4.16], [4.8, 0.35, 2.55], [1.35, 9.98, 9.0], [6.57, 0.14, 0.51], [4.79, 6.48, 5.83], [3.33, 2.05, 0.88], [5.38, 8.3, 1.91], [1.58, 7.01, 4.22], [3.24, 9.01, 4.94], [2.95, 2.84, 6.76], [7.19, 9.83, 3.47], [9.67, 0.15, 2.1], [1.52, 5.53, 1.27], [6.8, 7.63, 4.33], [1.23, 2.95, 4.96]], "Si": [[0.92, 4.22, 2.07], [6.47, 3.67, 3.48], [1.4, 2.43, 6.44], [8.68, 7.33, 1.73], [9.31, 5.46, 10.05], [2.45, 6.1, 0.1], [4.35, 2.26, 7.32], [0.3, 3.16, 9.01]], "Zn": [[3.59, 0.18, 0.7], [9.32, 7.67, 6.65], [2.36, 0.23, 4.76]]}}, "density": {"method": "The volume that VASP's r²SCAN+rVV10 gave after the learned potential's quench.", "known_error": "It was 4% from the measured density (root mean square) in 45 oxide glasses and dense films.", "g_per_cm3": 2.76}, "thermal_conductivity": {"method": "Calculated by the harmonic theory of Allen and Feldman, in r²SCAN+rVV10 without spin, by our plane-wave PAW DFT code. That relaxed the cell's atoms again at its volume, to 0.003 eV/Å, and found its force constants by perturbation theory, at 500 eV and Γ. They were interpolated to 4×4×4 wavevectors, with the long-ranged forces of the Born charges. A mode's diffusivity sums its couplings to the others by the heat flux, and we gave that sum's delta function a Gaussian's standard deviation of 1.6 meV, which is four spacings of the lower half of the modes. The modes have Bose–Einstein statistics, and the structure is frozen at every temperature. Anharmonicity, the long free paths of sound waves, any electrons' heat and a film's interfaces are left out.", "known_error": "It usually reads low, and it failed its check on films. For about 55 bulk oxide glasses at room temperature, it gave a median 0.8 of the measured value, and 0.65 to 1.1 for eight in ten. About a quarter of those were measured as diffusivities, which we multiplied by our own heat capacities. For 19 oxide and nitride films the median was 0.8 too, but that range was 0.5 to 1.6, and it predicted the changes between one laboratory's films no better than assuming none. In–Zn and In–Ga–Zn oxides read 0.45 to 0.75, and no oxide of Hf or Zr could be checked. Other temperatures are nearly unchecked, and the cold values can be much lower still, as Si₃N₄'s was at 100 K.", "at_300_k_w_per_m_k": 0.92, "along_x_y_and_z_at_300_k_w_per_m_k": [0.837, 0.925, 0.997], "by_temperature_w_per_m_k": {"100 K": 0.421, "150 K": 0.609, "200 K": 0.745, "250 K": 0.845, "300 K": 0.92, "400 K": 1.02, "500 K": 1.08, "600 K": 1.12}}, "dielectric_response": {"method": "Perturbation theory in r²SCAN+rVV10 by our DFT code, on a shifted 2×2×2 mesh, with the ions' part from the harmonic modes at Γ. One soft mode can dominate that part in a cell.", "known_error": "These weren't themselves checked against measurements. In 356 oxide cells both constants were a median 2% above those of a method in VASP, whose static constant erred by about 25% against measured oxides. That one was 1.6 to 1.8 times too high for five of nine films with much La or Zr, and only 0.4 to 0.6 of the four highest measured constants, those of Nb₂O₅, SrTa₂O₆, LaLuO₃ and a bismuth borate.", "electronic_dielectric_constant": 2.54, "static_dielectric_constant": 6.0, "mean_born_charges_e": {"Al": 2.73, "B": 2.27, "O": -1.68, "Si": 3.18, "Zn": 2.07}}, "run_times": ["r²SCAN+rVV10 relaxation, perturbation theory with a field and Allen–Feldman sums in our DFT code (100 atoms): 352 s on 16 vCPUs (AMD EPYC)."]}